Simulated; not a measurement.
{"formula": "Ti3O5", "space_group": "C2/c", "property": "surface energy and work function", "of": {"face": "(0 0 1)", "terminations": ["O, with Ti at 0.38 Å and O at 0.77 Å beneath it as cut", "O, with Ti at 0.42 Å and O at 0.62 Å beneath it as cut"]}, "method": {"name": "r²SCAN on a slab", "program": "dft", "known_error": "In our r²SCAN tests on four faces of Fe and Ni, work functions were 0.25 to 1.0 eV too low, and Fe's mean surface energy matched measurement; other magnets' are untested."}, "notes": ["The slab was started in the crystal's magnetic order, and no other was tried at the face.", "The surface stress is rough: in our test on one face of a metal, it went from 0.8 to 1.9 N/m with the mesh and the thickness.", "The moments are sizes, for each element's outermost atoms, however deep those lie. Each is within a sphere whose radius is about 0.4 of its atom's shortest bond, so a change in that bond at the face changes the value by that alone.", "The cut breaks 19.4 Ti–O (2.00 to 2.20 Å) bonds per nm², for the two new faces together.", "The slab's two sides differ, so its energy and stress are their means, and any pair of numbers is in the order of the terminations.", "The slab's atoms weren't shaken in DFT, so any distortion that orders the orbitals at the face may have been missed. In our tests with a U on six faces whose ions have a choice of orbitals, shaking lowered two surface energies, by 12 and 23%.", "The slab is bare and stoichiometric. A learned potential (PET-OMat) chose its cut and starting positions, from which r²SCAN relaxed it, with its middle held. A reconstruction may have been missed, and no other thickness was tried.", "The remaining notes are on the crystal's structure and ground state.", "Without a U, r²SCAN can turn an insulating oxide or halide with moments into a metal.", "r²SCAN can give a metal moments that are too large, or that the real one lacks, and can choose the wrong order."], "caution": "Some of these results are doubtful; see the notes after them.", "values": {"mean_surface_energy_J_per_m2": 1.38, "work_function_eV": [3.72, 3.82], "mean_tensile_surface_stress_averaged_over_directions_N_per_m": 0.0, "outer_atoms_move_out_from_slab_middle_A": [{"O": -0.17}, {"O": 0.28}], "moment_within_spheres_of_topmost_atoms_μB": [{"Ti": 0.55}, {"Ti": 0.01}], "their_moment_within_spheres_in_the_crystal_μB": [{"Ti": 0.51}, {"Ti": 0.44}]}, "structure": {"cell": {"a": 10.21, "b": 5.041, "c": 7.144, "beta": 111.62}, "sites": [["Ti", "4a", 0, 0, 0], ["Ti", "8f", 0.1307, 0.494, 0.2191], ["O", "4e", 0, 0.1936, 0.25], ["O", "8f", 0.0804, 0.3423, 0.9422], ["O", "8f", 0.1895, 0.1542, 0.6563]], "relaxed_in": "r²SCAN", "starting_structure": "a measured one from the Crystallography Open Database", "slab": {"atoms": 32, "thickness_A": 13.3, "surface_cell": {"a": 5.04, "b": 5.69, "gamma": 116.3}}}, "ground_state": {"method": "r²SCAN", "program": "dft", "energy_above_hull_meV_per_atom": 7, "magnetic_order": "ferromagnetic"}, "notes_on_the_results": {"notes": ["In r²SCAN+U (U = 1.4 eV on Ti) the crystal has a gap of 0.10 eV. Here it's relaxed and cut without the U, since our slabs can't be started from the orbitals that it fills with one. The slab's d or f electrons may still have settled in other orbitals than the crystal's, which isn't checked directly.", "Another cut of this face gives 1.32 J/m²."]}, "run_times": {"this_property": ["The learned potential PET-OMat, first guess at the structure, which DFT may not use (16 atoms): 9 s on 4 vCPUs (AMD EPYC).", "The learned potential PET-OMat, screening and relaxations of candidate slabs, 5 runs: from 9 s (at most 96 atoms) to 7.8 min (at most 96 atoms, 16 faces) on 16 vCPUs (AMD EPYC), summing to 16 min.", "r²SCAN relaxation in a fixed cell, 3 runs (spin-polarised, cell with vacuum): from 16 min (32 atoms, 56 k-points, 13 steps) to 37 min (64 atoms, 28 k-points, 14 steps) on 16 vCPUs (AMD EPYC), summing to 86 min.", "r²SCAN relaxation in a fixed cell (128 atoms, 16 k-points, spin-polarised, cell with vacuum, 15 steps): 2.3 h on 32 vCPUs (Intel Xeon).", "r²SCAN single point, 7 runs (spin-polarised): from 1.8 min (16 atoms, 1,100 k-points) to 12 min (64 atoms, 60 k-points, cell with vacuum) on 16 vCPUs, summing to 55 min.", "r²SCAN single point (128 atoms, 30 k-points, spin-polarised, cell with vacuum): 33 min on 32 vCPUs (Intel Xeon).", "Together these used 133 vCPU-hours.", "These runs were for 4 cuts of its faces together."]}}